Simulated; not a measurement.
{"formula": "La2Bi", "space_group": "I4/mmm", "property": "pair of antisites", "of": {"defect": "Bi and La on each other's sites", "charge": 0}, "method": {"name": "r²SCAN+rVV10 supercell, relaxed in a fixed cell", "program": "dft", "known_error": "It wasn't checked against measurement; in our tests larger cells changed it by up to 0.52 eV, and may change it by more where the two atoms aren't neighbours or leave their sites."}, "notes": ["An element's sites are numbered in the order in which the structure lists them.", "The values leave out spin–orbit coupling."], "caution": "The crystal's structure or ground state is in some doubt; see the notes after the results.", "structure": {"cell": {"a": 4.661, "c": 18.698}, "sites": [["La", "4c", 0, 0.5, 0], ["La", "4e", 0, 0, 0.1815], ["Bi", "4e", 0, 0, 0.3636]], "relaxed_in": "r²SCAN+rVV10", "starting_structure": "a calculated one from the Materials Project"}, "values": {"energy_to_exchange_two_nearby_atoms_eV": null}, "ground_state": {"method": "r²SCAN+rVV10", "program": "dft", "energy_above_hull_meV_per_atom": 0, "magnetic_order": "ferromagnetic"}, "notes_on_the_results": {"notes": ["Its energy isn't settled. It changes the moments of atoms over 5.4 Å away by up to 0.5 μB, so the supercell has left the crystal's magnetic state. In a supercell of 48 atoms that repeats every 9.3 Å, the calculation gave 2.42 eV for the exchange of Bi–La1 (3.46 Å). The cell's net moment changed by −7.56 μB. A lone swap's energy in this crystal may be very different, so nothing here counts as a value. A learned potential (PET-OMat) gave DFT its first guess.", "The remaining notes are on the crystal's structure and ground state.", "DFT often gives a metal weak moments that the real one lacks, so this one's may not be real."]}, "run_times": {"this_property": ["The learned potential PET-OMat, relaxations of a supercell with an antisite pair (48 atoms, 2 defect positions): 38 s on 16 vCPUs (AMD EPYC).", "r²SCAN+rVV10 relaxation in a fixed cell, 2 runs (48 atoms, 9 k-points, spin-polarised): 3.6 min (4 steps) and 6.5 min (7 steps) on 16 vCPUs (AMD EPYC).", "r²SCAN+rVV10 single point (6 atoms, 800 k-points, spin-polarised): 19 s on 16 vCPUs (AMD EPYC).", "r²SCAN+rVV10 single point (6 atoms, 72 k-points, spin-polarised): 16 s on 4 vCPUs (AMD EPYC).", "r²SCAN+rVV10 single point (48 atoms, 100 k-points, spin-polarised): 14 min on 32 vCPUs (AMD EPYC).", "Together these used 11 vCPU-hours.", "Its runs, timed or not, include those on the perfect crystal."]}}